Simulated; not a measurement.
{"formula": "Rb3NaMo2O8", "space_group": "P-3m1", "property": "orbital make-up of the electronic states", "method": {"name": "r²SCAN, with Löwdin's projections of the states", "program": "our DFT code", "known_error": "In our tests on 61 crystals, our DFT code and VASP agreed within 0.05 eV on a centre and 1 point on a share nine times in ten, but another choice of orbitals often changes a share by 10 to 60% of itself, and typically moves a centre by 0.1 eV, or by 0.3 for an early metal's d and 0.7 for a metal's p."}, "notes": ["Our DFT code projects the states on free atoms' orbitals, made orthogonal by Löwdin's method, and our own script averages over energy, so counts and shares are approximate.", "A shell's centre is the mean energy of the middle 80% of its filled states, over all its element's atoms, and its marks are the means around their 10% and 90% points. Its count includes its share of the bonds, so a formally empty shell has one too.", "What a shell has below the lowest energy that is counted, as in the 2s bands of N, O and F, is left out, so its count can be short.", "Energies are from the valence-band top, and states are counted down to −12 eV, or −17 for Rb 4p. A shell may have gaps between its marks, so its centre is a mean and needn't be a level. Weight in a distant band can pull a mark far out, and the centre too.", "The shares of the highest filled and the lowest empty state are means over any states that are degenerate with them. Those within 0.3 eV can differ, since a flatter band nearby can outweigh that state.", "The rest of the states lies in shells that aren't named, such as most elements' outer s, or in no orbital, as between the atoms. Most metals' empty p shells aren't projected on, so their neighbours' counts and shares take in part of that weight.", "These states are calculated without spin–orbit coupling, which would split Rb 4p.", "The remaining notes are on the crystal's structure and ground state.", "In a wide-gap oxide of Ti, V, Nb, Ta, Mo or W, the gap in r²SCAN is typically 0 to 15% below the measured edge of absorption, by our tests."], "structure": {"cell": {"a": 6.129, "c": 7.887}, "sites": [["Rb", "1a", 0, 0, 0], ["Rb", "2d", "1/3", "2/3", 0.342], ["Na", "1b", 0, 0, 0.5], ["Mo", "2d", "1/3", "2/3", 0.7769], ["O", "2d", "1/3", "2/3", 0.9994], ["O", "6i", 0.1774, 0.8226, 0.6954]], "relaxed_in": "r²SCAN", "starting_structure": "a calculated one from the Materials Project"}, "values": {"filled_shells": {"Rb 4p": {"electrons_per_atom": 6.0, "centre_eV": -8.21, "lower_mark_eV": -8.4, "upper_mark_eV": -8.0}, "Mo 4d": {"electrons_per_atom": 3.5, "centre_eV": -2.97, "lower_mark_eV": -3.3, "upper_mark_eV": -2.8}, "O 2p": {"electrons_per_atom": 4.9, "centre_eV": -1.28, "lower_mark_eV": -3.1, "upper_mark_eV": -0.1}}, "shares_within_0.3_eV_of_the_valence_band_top_percent": {"O 2p": 98, "the rest": 2}, "shares_within_0.3_eV_of_the_conduction_band_bottom_percent": {"Mo 4d": 54, "O 2p": 37, "the rest": 9}, "shares_of_the_highest_filled_state_percent": {"O 2p": 99, "the rest": 1}, "shares_of_the_lowest_empty_state_percent": {"Mo 4d": 53, "O 2p": 34, "the rest": 13}}, "ground_state": {"method": "r²SCAN", "program": "our DFT code", "energy_above_hull_meV_per_atom": 0, "magnetic_order": "none"}, "notes_on_the_results": {"notes": ["The highest energy at which Rb 4p holds most of the states is −7.92 eV, and the next band begins 4.45 eV above that."]}, "run_times": {"this_property": ["Our DFT code, r²SCAN single point with density of states (14 atoms, 100 k-points, 847-point k-mesh for the density of states): 12 s on 16 vCPUs (AMD EPYC)."]}}